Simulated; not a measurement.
{"material": "P4mm BaTiO₃(100), distorted by relaxation, on P4/mmm TiAl(110)", "what": "A dielectric film's permittivity, and the inverse capacitance of its ideal interface, calculated in r²SCAN+rVV10", "check_against_measurements": "The interface capacitance from this method failed its check against measurements, so it is only an ideal, abrupt interface's and shouldn't be taken for a real device's. On six measured capacitors it did worse than guessing, being about 60 m²/F too low for two of amorphous Al₂O₃, for which sapphire stood in, and from 7 too low to 9 too high for the others. The permittivities were far better than guessing, but also missed the bars that were set beforehand: the static one through a few crystals with soft modes, and the electronic one narrowly.", "cell": {"method": "Both lattices are from r²SCAN+rVV10 in VASP, and the electrode is strained to fit the film. This is the pair's smallest fit, whose faces needn't be those that would grow. The learned potential PET-MAD, with D3's dispersion, relaxed 32 placings and chose the endings and how the two lie. r²SCAN+rVV10 in our DFT code then relaxed the stack to 0.01 eV/Å, within any symmetry that it nearly had, and with the electrode's last 3 Å held where that potential left it. The DFT runs have no spin. It wasn't searched for unstable modes, and nothing tests whether the two would react.", "film": {"bulk_lattice_lengths_A": [3.976, 3.976, 4.038], "atoms": 30, "thickness_between_outer_atoms_A": 22.2, "plane_at_the_interface_before_relaxing": "1 Ti and 2 O"}, "electrode": {"bulk_lattice_lengths_A": [2.806, 2.806, 4.061], "atoms": 10, "thickness_between_outer_atoms_A": 7.9, "plane_at_the_interface_before_relaxing": "1 Ti and 1 Al", "strain_in_the_plane": "+0.2% and −0.6%"}, "shortest_distance_across": "1.94 Å, from the electrode's Al to the film's O"}, "warnings": ["Some of these results are doubtful; see the notes after them."], "with_frozen_ions": {"method": "r²SCAN+rVV10, with electrons and then holes drawn in by a charged sheet over the film. The ions are frozen.", "program": "our DFT code", "no_value": "The gate changed the filling of the film's own levels by more than our limit, which is 2% of the added carriers, with both electrons and holes. That says nothing of a real stack's leakage, since this functional's gaps are too narrow and the levels may belong to the film's cut faces."}, "bulk_crystal": {"method": "The dielectric response of the film's bulk crystal in r²SCAN+rVV10, along the film's normal, at 0 K and in a fixed cell", "program": "our DFT code", "known_error": "Against measurements, the electronic value was 5% too high on average (41 crystals). The static one was a median of 5% off (43), but up to 60% too high where a mode is soft, and over three times too high in rutile.", "why_null": "The crystal has an unstable mode at 0 K, and so no static permittivity.", "pressure_at_this_lattice_GPa": 0.0, "static_permittivity": null, "electronic_permittivity": 5.81}, "structure": {"about": "As relaxed above. The first 30 atoms are the film's.", "cell_in_the_plane_A": [[3.976, 0.0], [0.0, 4.038]], "symbols": "Ba O Ti O O Ba O Ti O O Ba O Ti O O Ba O Ti O O Ba O Ti O O Ba O Ti O O Ti Al Ti Al Ti Al Ti Al Ti Al", "positions_A": "0.00 -0.02 37.92; 1.99 2.00 37.96; 1.99 2.00 36.10; 1.99 4.02 36.05; 3.98 2.00 36.04; 0.00 -0.02 34.01; 1.99 2.00 33.98; 1.99 2.00 32.09; 1.99 4.02 32.02; 0.00 2.00 32.01; 0.00 -0.02 30.04; 1.99 2.00 29.98; 1.99 2.00 28.11; 1.99 4.02 28.01; 0.00 2.00 28.00; 0.00 -0.02 26.06; 1.99 2.00 25.97; 1.99 2.00 24.11; 1.99 4.02 24.00; 0.00 2.00 23.99; 0.00 -0.02 22.05; 1.99 2.00 21.94; 1.99 2.00 20.10; 1.99 4.02 19.95; 0.00 2.00 19.95; 3.98 4.02 18.04; 1.99 2.00 17.92; 1.99 2.00 16.08; 1.99 4.02 15.80; 0.00 2.00 15.87; 1.99 4.02 6.00; 0.00 2.00 6.00; 0.00 4.02 7.98; 1.99 2.00 7.94; 1.99 4.02 9.94; 0.00 2.00 9.95; 0.00 4.02 11.91; 1.99 2.00 11.93; 1.99 4.02 13.83; 0.00 2.00 13.93"}, "notes_on_the_results": {"warnings": ["In the film's middle, bonds have changed by 0.09 Å rms and the spacing by +0.8%. So it is no longer quite the named crystal."]}, "run_times": ["structure search with the learned potential PET-MAD and D3 (40 atoms): 141 s on 16 vCPUs (AMD EPYC).", "r²SCAN+rVV10 relaxation of the stack in our DFT code (40 atoms): 73 s on 16 vCPUs (AMD EPYC).", "r²SCAN+rVV10 gating of the stack in our DFT code, with no result: 143 s on 16 vCPUs (AMD EPYC).", "r²SCAN+rVV10 gating of the stack with frozen ions in our DFT code (40 atoms): 134 s on 16 vCPUs (AMD EPYC).", "r²SCAN+rVV10 dielectric response of the bulk crystal in our DFT code (5 atoms): 34 s on 16 vCPUs (AMD EPYC)."]}